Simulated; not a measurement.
{"formula": "Rb2PuHfTe4", "space_group": "P2/m", "property": "Bader charges", "method": {"name": "r²SCAN+rVV10, with Bader's analysis of the density", "program": "our DFT code", "known_error": "In our tests on over 100 crystals, our DFT code's and VASP's mean charges of an element differed by 0.01 e in the median, and by about 0.3 e at most, in perchlorates, where our DFT code's match a calculation with all the electrons."}, "notes": ["A Bader charge is not an oxidation state: in a salt it's usually smaller, and in an alloy it also counts how the atoms share the space.", "Our own script averages the atoms' charges, and gives any maximum of the density on a bond between two like atoms of a non-metal or metalloid to those atoms.", "Electrons between the atoms, as in an electride, count as an atom's unless the density has a maximum there.", "The values leave out spin–orbit coupling.", "The remaining notes are on the crystal's structure and ground state.", "A partly filled 5f shell has several states in r²SCAN, and a calculation can end in one that is up to 0.1 eV per atom above the lowest, with another gap and another ranking of the magnetic orders. In our tests, r²SCAN's volumes for metals with moments on plutonium ran from 6% too small to 10% too large.", "The ground state's moments on plutonium are the spins alone, without the orbital moments that spin–orbit coupling brings. The real moments on plutonium, and their order, may be quite different, and in many such metals they vanish.", "DFT can miss strong correlation in the 5f bands of plutonium, so the real states at the Fermi level may be quite different.", "r²SCAN+rVV10 can give a metal moments that are too large, or that the real one lacks, and can choose the wrong order."], "caution": "The crystal's structure or ground state is in some doubt; see the notes after the results.", "structure": {"cell": {"a": 7.647, "b": 4.36, "c": 8.845, "beta": 106.21}, "sites": [["Rb", "1a", 0, 0, 0], ["Rb", "1e", 0.5, 0.5, 0], ["Pu", "1f", 0, 0.5, 0.5], ["Hf", "1g", 0.5, 0, 0.5], ["Te", "2m", 0.2558, 0, 0.7039], ["Te", "2n", 0.2872, 0.5, 0.3051]], "relaxed_in": "r²SCAN+rVV10", "starting_structure": "a calculated one from the Alexandria database"}, "values": {"mean_charges_e": {"Rb": 0.76, "Pu": 1.47, "Hf": 1.79, "Te": -1.2}, "mean_basin_volumes_Å3": {"Rb": 29.5, "Pu": 23.7, "Hf": 16.4, "Te": 46.0}}, "ground_state": {"method": "r²SCAN+rVV10", "program": "our DFT code", "energy_above_hull_meV_per_atom": 33, "magnetic_order": "antiferromagnetic", "kind_of_order_is_decided_in_this_method": false}, "notes_on_the_results": {"notes": ["The remaining notes are on the crystal's structure and ground state.", "The magnetic order is undecided, since the lowest states are too close to rank with confidence."]}, "run_times": {"this_property": ["Our DFT code, r²SCAN+rVV10 single point with Bader charges (16 atoms, 160 k-points, spin-polarised): 3.2 min on 16 vCPUs (Intel Xeon)."]}}